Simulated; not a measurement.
{"property": "core-level binding energies and their shifts (XPS)", "surface": "α-cristobalite SiO₂(101) with 4.9 single silanols per nm²", "species": "What this step leaves on the surface.", "step": "First ligand exchange, on α-cristobalite SiO₂(101) with 4.9 single silanols per nm²: Si₂Cl₆ binds at O–H and loses Cl as HCl", "equation": "O–H* + Si₂Cl₆ → O–Si(SiCl₃)Cl₂* + HCl", "notation": "A star marks what is bound to the surface. SiCl₃ is trichlorosilyl.", "molecules": ["Si₂Cl₆, hexachlorodisilane (HCDS)", "HCl, hydrogen chloride"], "structure_from": "r²SCAN+rVV10 in our DFT code relaxed it, after a search with a learned potential. Nothing here shows that the step occurs, and the product may have lower forms.", "series": ["Core levels after a step on several surfaces: Si₂Cl₆ binds at X–H and loses Cl as HCl, changing the surface", "Core levels after a step on α-cristobalite SiO₂(101) with 4.9 single silanols per nm²: a precursor of Si binds at O–H and loses Cl as HCl, changing the rest of the precursor", "Core levels after a step on α-cristobalite SiO₂(101) with 4.9 single silanols per nm²: Si₂Cl₆ binds at O–H and loses L as HL, changing which ligand L reacts", "Core levels after a step on α-cristobalite SiO₂(101) with 4.9 single silanols per nm²: Si₂Cl₆ loses one Cl after another, the first as it arrives from the gas, changing the number of ligands already lost"], "slab": "The slab was cut from the bulk crystal, with two sheets of tetrahedra. Its lowest layers are held at the bulk's places, and their cut bonds are capped with H. Its top was annealed with the learned potential PET-MAD-S 1.6, and r²SCAN+rVV10 then chose among several forms. Here its cell has 64 O, 34 Si, 15 H and 5 Cl in all, on 1.63 nm², which makes 0.61 of the added species per nm².", "definition": "A binding energy is the energy that takes one electron out of that atom's core shell, with the other electrons relaxed and the nuclei held, as in the main line of an X-ray photoelectron spectrum (XPS). It counts from the clean face's vacuum level, with the substrate's own lines held where they are on the clean face, as spectra are aligned in practice. A measured spectrum counts from the sample's Fermi level, and so lies several eV lower, so it's the distances between the lines here, the substrate's included, that compare with one. A shift is this line less the other, so that a positive one is a higher binding energy. Its initial-state part is the change in the depth of the shell's Kohn–Sham level without a hole, and its final-state part is the rest, which is negative where the hole is better screened. Satellites, multiplets and vibrations are left out.", "method": "Plane-wave PAW DFT in VASP 6.6.1, in r²SCAN, HSE06 and PBEsol, all on that one structure, with a cutoff of 450 eV, real-space projectors, Gaussian smearing of 0.05 eV, the Γ point, and the Coulomb kernel cut off across the vacuum. The PAW files are O, Si_GW, H and Cl_GW. Each energy is the difference of two self-consistent total energies, with and without the hole (ΔSCF). The hole is spherical and has no spin, and the rest of the core is frozen. The runs have no spin. The electron leaves the slab. Our own classical correction turns the thin slab, with a hole in every cell, into a thick solid with one hole. It treats the hole as a charge in a layered dielectric (after Komsa and Pasquarello, Phys. Rev. Lett. 110, 095505, 2013), whose permittivity is the slab's own answer to a field in r²SCAN. With a hole the bands' fillings are held, with few or no empty bands, so VASP's warnings of too few bands and of their order are expected. The energy is minimised until a step gains under 3 meV, or for at most 16 steps (twice, if those still gain over 30), in PBEsol from the ground state's orbitals, and then in each other functional from the last one's. That aims at the state which grows out of the ground state, though where the hole pulls an empty level down, electrons can drift into it. Charges are Bader's, from critic2, and count the hole's own. They're only a rough guide to a shift, since a hole makes its atom's basin swell, and the border between two atoms of one element moves easily. So a species' gain of Bader electrons overstates what the hole draws from the slab, most of all where its atom is bonded to the surface. A bond here is a distance within about 0.4 Å of the sum of two covalent radii. For H that is 0.3 Å, so a line's fragment may be named without an H that bridges to the surface.", "scale": "The calculation gives only differences, so each functional is made to match one measured line of each element, which no shift depends on: Si 2p3/2 at 107.1 eV in SiH4 gas (our estimate from the 107.3 eV that Ozaki et al., 2016 give for Si 2p, which we take for the doublet's centre); Cl 2p3/2 at 207.39 eV in HCl gas (as given by Beach, 1985); O 1s at 539.9 eV in H2O gas (as given by Ozaki et al., 2016).", "known_errors": "Our lab check was on OH, water and small molecules on oxides, half of them on TiO₂. r²SCAN missed 14 measured shifts between two lines of one element in one sample by 0.30 eV on average, or 11% of their mean size (HSE06 by 0.31 eV and PBEsol by 0.29 eV), and by 1.1 at most, and had the right sign in 14 of the 14 of 0.2 eV or more. It missed 4 distances between lines of unlike elements by 0.34 eV on average, or 0.16% (HSE06 by 0.26 eV and PBEsol by 0.53 eV), and by 0.5 at most. That met our own marks. It had no case like this one, with such a species on this sort of substrate, so these values' errors may be larger. On the molecules by which we chose the PAW files, r²SCAN's shifts differed on average from those of all-electron PySCF, whose whole core relaxes, by 0.18 eV for Si (7%; 6 molecules; 0.11 eV in the final-state part alone), 0.09 eV for Cl (3%; 7 molecules; 0.03 eV in the final-state part alone) and 0.03 eV for O (2%; 8 molecules; 0.05 eV in the final-state part alone). In tests on a few insulators and semiconductors, a line moved by 0.03 eV on average and 0.16 at most with the holes twice as far apart, at the same coverage (21 holes, in PBEsol); by 0.03 eV on average and 0.10 at most with a thicker slab (9 holes, in PBEsol); by 0.01 eV on average and 0.08 at most with a finer k-mesh (15 holes, in PBEsol); by 0.03 eV on average and 0.13 at most with a cutoff of 600 eV and exact projectors (9 holes, in r²SCAN). Between our thin slabs of one compound, the distance of the substrate's own lines from each other varies by up to about 0.4 eV (0.7 in SrTiO₃). No shift of a surface species from a free molecule was checked against measurements, and such a one also has the error of the face's vacuum level. The lines are for this coverage, and include the field of the species in the other cells. In three PBEsol tests outside metals, a quarter of the coverage moved a line by 0.14 to 0.37 eV, or 14 to 27% of the species' change to the vacuum level. A line also depends on its structure: bonds 0.02 Å shorter moved one molecule's Hf 4f by 0.22 eV.", "substrate": {"about": "Its own lines are of a hole on one atom near the clean slab's middle, which is only 4 Å under its outermost atoms, moved by their initial-state shifts to the mean of that element's atoms there.", "binding_energy_eV": {"Si 2p3/2": {"r²SCAN": 108.64, "HSE06": 108.69, "PBEsol": 108.4}, "O 1s": {"r²SCAN": 537.97, "HSE06": 537.95, "PBEsol": 537.94}}, "electronic_permittivity_in_the_slab's_middle_in_r²SCAN": 2.2, "change_of_the_vacuum_level_from_the_clean_face's_in_r²SCAN_eV": -0.1}, "lines": [{"line": "Si 2p3/2", "atom": "Si1", "which_is": "Si in Cl5Si2, bonded to 2 Cl and Si, and to O of the surface", "atoms_like_it_with_itself": 1, "bond_lengths_ang": {"Cl": [2.02, 2.05], "Si": [2.34], "surface O": [1.6]}, "height_over_the_clean_face's_outermost_heavy_atom_ang": 1.6, "binding_energy_eV": {"r²SCAN": 108.66, "HSE06": 108.77, "PBEsol": 108.49}, "shifts": [{"from": "the substrate's own line", "eV": {"r²SCAN": 0.01, "HSE06": 0.08, "PBEsol": 0.09}, "initial-state_part_in_r²SCAN_eV": 0.7, "final-state_part_in_r²SCAN_eV": -0.69}, {"from": "free Si2Cl6's Si bonded to 3 Cl and Si", "eV": {"r²SCAN": -0.53, "HSE06": -0.53, "PBEsol": -0.56}, "initial-state_part_in_r²SCAN_eV": -0.1, "final-state_part_in_r²SCAN_eV": -0.43}], "in_r²SCAN": {"bader_charge_without_and_with_the_hole_e": [2.4, 1.71], "species'_gain_of_bader_electrons_with_the_hole": 0.21, "correction_for_the_hole's_images_already_included_eV": 2.25}}, {"line": "Cl 2p3/2", "atom": "Cl2", "which_is": "Cl in Cl5Si2, bonded to Si", "atoms_like_it_with_itself": 5, "bond_lengths_ang": {"Si": [2.05]}, "height_over_the_clean_face's_outermost_heavy_atom_ang": 2.3, "binding_energy_eV": {"r²SCAN": 206.04, "HSE06": 206.04, "PBEsol": 205.97}, "shifts": [{"from": "free Si2Cl6's Cl bonded to Si", "eV": {"r²SCAN": -0.42, "HSE06": -0.42, "PBEsol": -0.45}, "initial-state_part_in_r²SCAN_eV": 0.14, "final-state_part_in_r²SCAN_eV": -0.56}], "in_r²SCAN": {"bader_charge_without_and_with_the_hole_e": [-0.74, 0.02], "species'_gain_of_bader_electrons_with_the_hole": 0.09, "range_of_the_like_atoms'_initial-state_shifts_from_this_one_eV": [-0.16, 0.15], "correction_for_the_hole's_images_already_included_eV": 2.27}}, {"line": "Si 2p3/2", "atom": "Si3", "which_is": "Si in Cl5Si2, bonded to 3 Cl and Si", "atoms_like_it_with_itself": 1, "bond_lengths_ang": {"Cl": [2.03, 2.04, 2.05], "Si": [2.34]}, "height_over_the_clean_face's_outermost_heavy_atom_ang": 2.1, "binding_energy_eV": {"r²SCAN": 108.77, "HSE06": 108.89, "PBEsol": 108.6}, "shifts": [{"from": "the substrate's own line", "eV": {"r²SCAN": 0.13, "HSE06": 0.2, "PBEsol": 0.2}, "initial-state_part_in_r²SCAN_eV": 0.96, "final-state_part_in_r²SCAN_eV": -0.83}, {"from": "free Si2Cl6's Si bonded to 3 Cl and Si", "eV": {"r²SCAN": -0.41, "HSE06": -0.4, "PBEsol": -0.45}, "initial-state_part_in_r²SCAN_eV": 0.16, "final-state_part_in_r²SCAN_eV": -0.57}], "in_r²SCAN": {"bader_charge_without_and_with_the_hole_e": [2.07, 1.37], "species'_gain_of_bader_electrons_with_the_hole": 0.09, "correction_for_the_hole's_images_already_included_eV": 2.28}}, {"line": "O 1s", "atom": "O4", "which_is": "surface O bonded to Si, and to Si of the species", "atoms_like_it_with_itself": 1, "bond_lengths_ang": {"Si": [1.62], "species Si": [1.6]}, "height_over_the_clean_face's_outermost_heavy_atom_ang": 0.1, "binding_energy_eV": {"r²SCAN": 538.22, "HSE06": 538.2, "PBEsol": 538.21}, "shifts": [{"from": "the substrate's own line", "eV": {"r²SCAN": 0.25, "HSE06": 0.25, "PBEsol": 0.26}, "initial-state_part_in_r²SCAN_eV": 0.47, "final-state_part_in_r²SCAN_eV": -0.22}], "in_r²SCAN": {"bader_charge_without_and_with_the_hole_e": [-1.61, -0.91], "correction_for_the_hole's_images_already_included_eV": 2.15}}], "agreement_of_the_functionals": {"shifts_whose_sign_they_agree_on": 5, "shifts_whose_sign_they_disagree_on": 0, "other_shifts_within_0.1_eV_of_zero_in_one_or_more": 1, "their_mean_span": "0.04 eV, or 15% of the shifts' mean size"}, "clean_face's_top_atoms'_binding_energies_in_r²SCAN_eV": ["O bonded to H and Si, 0.3 Å deep: 538.52", "Si bonded to 4 O, 1.4 Å deep: 108.74", "O bonded to 2 Si, 1.3 Å deep: 538.13", "Si bonded to 4 O, 1.8 Å deep: 108.64", "O bonded to 2 Si, 1.9 Å deep: 538.04", "Si bonded to 4 O, 2.3 Å deep: 108.73", "O bonded to 2 Si, 2.9 Å deep: 537.98", "Si bonded to 4 O, 2.9 Å deep: 108.63"], "structure": {"about": "In Å, with z along the outward normal. The atoms with lines are numbered, and the rest of the species and the slab's nearest atoms follow.", "cell_ang": [[12.857, 0.0, 0.0], [-2.052, 12.692, 0.0], [0.0, 0.0, 23.0]], "atoms": ["Si1 0.00 0.00 0.00", "Cl2 -1.47 1.26 0.67", "Si3 2.05 1.00 0.51", "O4 -0.17 -0.26 -1.57", "Cl 2.11 2.96 -0.07", "Cl 2.38 0.90 2.51", "Cl 3.57 0.01 -0.46", "Cl -0.11 -1.77 0.98", "Si -0.02 0.41 -3.04", "O 1.24 1.41 -2.97", "O -1.37 1.23 -3.38", "O 0.17 -0.75 -4.14", "H 5.01 2.12 -1.21", "H -3.11 2.77 -1.00", "H 2.75 5.74 -1.67", "H 0.90 -3.70 -1.56", "O 1.83 5.75 -1.98", "O 4.95 -1.87 -2.94", "O 5.33 2.61 -1.98", "O 2.36 -1.94 -3.40", "O 0.01 -3.85 -1.90"]}, "run_times": ["the ground state of a slab in VASP, in PBEsol and then r²SCAN and then HSE06, with its answer to a field (118 atoms): 1,511 s on 16 vCPUs (AMD EPYC).", "a core hole of a slab in VASP, in PBEsol and then r²SCAN and then HSE06, 4 runs (118 atoms): 692 to 1,016 s each on 16 vCPUs (AMD EPYC)."]}